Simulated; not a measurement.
{"formula": "Sr2Ca(BO3)2", "space_group": "R-3m", "property": "relaxed structure and formation energy", "method": {"name": "r²SCAN", "program": "dft", "known_error": "On oxides and halides in our tests, it missed measured formation enthalpies by 0.07 eV per atom and volumes by 1% on average. Its competing phases and elements may have used any of our builds. Put on one zero, their energies agreed within 0.13 meV per atom in nine of ten, but about one magnetic run in fifty ended in another state."}, "notes": ["A learned potential took the relaxation's first steps, and DFT finished it. No distortion of lower symmetry was looked for, except any that an order of spins or orbitals brings, so the crystal may be unstable against one.", "The hull is built from a list of measured and predicted phases of these elements, in the same method. Most of those were relaxed by a learned potential and then loosely by DFT, which in a few left the potential's cell as it was.", "The formation energy is relative to fcc Sr (ferromagnetic in r²SCAN, unlike the real metal; the moments lower that metal by about 8 meV per Sr atom), fcc Ca, α-rhombohedral B and O₂ molecules.", "The gap in r²SCAN is typically 20 to 30% too narrow, by our tests."], "values": {"formation_energy_eV_per_atom": -3.083, "energy_above_hull_meV_per_atom": 30, "cohesive_energy_eV_per_atom": 6.27, "band_gap_eV": 4.18, "gap_is_direct": true, "least_direct_gap_eV": 4.18, "density_g_per_cm3": 3.91, "volume_Å3_per_atom": 12.87, "magnetic_order": "none", "dimensions_of_bonding": 3, "is_polar": false, "nearest_neighbours_Å": {"B–O": 1.38, "Ca–O": 2.29, "Sr–O": 2.7}, "neighbours": {"Sr": "9 O (3 at 2.70 and 6 at 2.72 Å)", "Ca": "6 O at 2.29 Å [CaO₆ octahedron, angles 79 to 101°]", "B": "3 O at 1.38 Å", "O": "1 B at 1.38 Å, 1 Ca at 2.29 Å and 3 Sr (1 at 2.70 and 2 at 2.72 Å)"}, "shortest_distances_of_other_pairs_Å": {"Sr–Sr": 3.42, "Sr–Ca": 3.68}, "lowest_mixture_of_other_formulas": [{"formula": "Sr3(BO3)2", "space_group": "R-3c", "share_of_atoms": 0.667, "formation_energy_eV_per_atom": -3.097, "structure_is_from": "the Materials Project"}, {"formula": "Ca3(BO3)2", "space_group": "R-3c", "share_of_atoms": 0.333, "formation_energy_eV_per_atom": -3.146, "structure_is_from": "the Materials Project"}], "energy_above_that_mixture_meV_per_atom": 30}, "structure": {"cell": {"a": 5.293, "c": 17.506}, "sites": [["Sr", "6c", 0, 0, 0.2103], ["Ca", "3a", 0, 0, 0], ["B", "6c", 0, 0, 0.4224], ["O", "18h", 0.1504, 0.8496, 0.5773]], "relaxed_in": "r²SCAN", "before_relaxation": {"source": "a calculated one from the Open Quantum Materials Database", "space_group": "R-3m", "cell": {"a": 5.309, "c": 16.946}, "sites": [["Sr", "6c", 0, 0, 0.213], ["Ca", "3a", 0, 0, 0], ["B", "6c", 0, 0, 0.4224], ["O", "18h", 0.1504, 0.8496, 0.5777]]}}, "notes_on_the_results": {"notes": ["Through its 9 O, Sr shares faces with 3 Sr and 1 Ca, edges with 3 Ca and 3 B, and corners with 6 Sr and 3 B. Through its 6 O, Ca shares faces with 2 Sr, edges with 6 Sr, and corners with 6 B. Through its 3 O, B shares edges with 3 Sr, and corners with 3 Sr and 3 Ca.", "Another structure of this formula, one from OQMD in space group C2/m, lies 27 meV per atom below the crystal. That structure has a formation energy of −3.110 eV per atom and 12.5 Å³ per atom, and is listed with 11 atoms in its primitive cell. On its own mesh of k-points, that structure's gap is 4.6 eV in r²SCAN.", "No moments survive from a start with parallel spins.", "The band gap is direct, at Γ."]}, "run_times": {"relaxation_and_ground_state": ["The learned potential PET-MAD, first guess at the structure, which DFT may not use (11 atoms): 11 s on 4 vCPUs (AMD EPYC).", "r²SCAN single point, 2 runs (11 atoms): 5 s (245 k-points) and 8 s (108 k-points, spin-polarised) on 4 vCPUs (AMD EPYC).", "r²SCAN relaxation (11 atoms, 108 k-points, 5 steps): 8 s on 4 vCPUs (AMD EPYC).", "r²SCAN single point with band energies, 2 runs (11 atoms, 108 k-points): 6 s (bands at 13 k-points) and 10 s (bands at 60 k-points) on 4 vCPUs (AMD EPYC).", "Together these used 3.2 vCPU-minutes."]}}